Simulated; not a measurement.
{"film": "amorphous In–W–Zn oxide (In:W:Zn = 3:1:2)", "defect": "an oxygen vacancy", "method": "Plane-wave PAW DFT in our DFT code, at the one k-point (¼, ¼, ¼) and at the film's own fixed lattice. r²SCAN found the structures, with the middle of a smooth cutoff at 330 eV in the searches and then at 540 eV. HSE06, DD-PBE0 and HISS are single points at those structures, at 510 eV. DD-PBE0 has 1/ε∞ = 0.254 of exact exchange, by the film's calculated ε∞, and HISS is a double range-separated hybrid. An even number of electrons was relaxed without spin, and then tested for a lower magnetic state in r²SCAN, but in the hybrids' single points only at saddles with a narrow gap, and where W has about a fifth or more of r²SCAN's highest filled level. \"HSE06, relaxed\" is no single point, but has each structure converged again in HSE06. At each charge DFT relaxed starting structures about the site, and for a full shell that stayed there a learned potential proposed more. The lowest form at the site was taken, which needn't be the lowest in the cell. Where hops were searched, it then settled, step by step, into any lower minimum that it reaches with its electrons kept, either over less than 0.2 eV or, if that minimum is no hop away, by a way no higher than its lowest hop. Values are for the settled form unless they say otherwise. No search was made for single electrons on one or two W ions, which r²SCAN may not hold. A vacancy lies at that O site of the perfect film which is left over when all O are matched to those by the least movement, so it can move while trapped electrons stay on some of the same metals. An ionised one often settles at another site, and its main level then includes that move. Annealing, which wasn't done, would let an ionised one find lower sites and the glass close up further about it, and so raise its levels. Where no other start held two electrons, some moved metals or an O by 1 to 3 Å to make room for them, and how fast such a form arises is unknown. A formation energy has the Fermi level at the conduction edge, counts O from ½O₂ and H from ½H₂ at rest, and has Kumagai and Oba's correction for a charge's images. A level (q/q′) is the Fermi level at which those charges tie. Levels are counted from the same method's conduction edge in the perfect cell, with its atoms at rest, so a negative one is in the gap and a positive one in the band. A hop moves an O or H by over 1.5 Å to another site, or changes what an H is bonded to. It keeps any trapped electrons at every minimum and saddle on its way, and in r²SCAN has a barrier back of at least 0.15 eV. Its barrier is r²SCAN's highest saddle over the start, with no zero-point energy or correction for images. Where it has several, those within 0.1 eV of that one were tested too, and some lower ones, as where its prefactor is large. Its rate adds the waiting time over any of them that lengthens the wait by a quarter or more in some method. An untested one may still be the slowest. A rate is along that one way, and counts no time in any minimum but the start. A hop's end may fall further. A single hop may be undone, so these aren't the activation energies of diffusion. Rates are from harmonic transition-state theory with quantum modes and no thermal expansion, times Skodje and Truhlar's tunnelling factor for a parabolic barrier. A prefactor is one saddle's rate divided by exp(−barrier/kT), so it includes the zero-point energy, which the barrier leaves out. Every method's rate has r²SCAN's prefactor, in which any other mode within 15 cm⁻¹ of zero counts as 15. A site that has no such form, as one that traps nothing, has no value. A hop is a site's lowest of its sort in r²SCAN, even where the defect would sooner ionise. A site has no value where none of that sort was converged, and may have none where its search suggests a lower one, so those that have one needn't be typical. Nor has it one in a method in which the hop is shallow, with a filled level at its start or a counted saddle over the conduction edge or within 0.3 eV of it. Two sites of a cell that give the same values, as where they lead to one form, count once. Each quantity is over the sites that have it in all the methods shown, and a method that lacks over a fifth of its sites isn't shown. Sites are grouped by the metals about the vacant site, the hydroxyl's O or the hydride, and for a level about the O that was taken out.", "film's_making": "The film is modelled by 6 cubic and periodic cells of 155 atoms, with no surface and no hydrogen of their own. They're fully oxidised (In at +3, W at +6, Zn at +2), so no cation dopes them, and they have no carriers. A learned potential cooled each from a melt, at 30 K/ps from 1,900 to 700 K, at no pressure. Its cations began mixed at random, and cells so small can't show whether they would separate. r²SCAN relaxed the cells to zero pressure, though a cube keeps a shear stress, mostly of 1 to 2 GPa, and aged them: it put a vacancy (neutral, and +2) or a proton at each O, or a hydride beside each metal atom, relaxed, undid that and relaxed again, and kept forms that were over 0.04 eV lower with no O–O or metal–metal bond. A wider search can still find lower ones. A sputtered or ALD film isn't made so, and its structure may differ.", "known_errors": {"levels": "A random sample of defects was repeated, across some tens of amorphous oxides of In or Sn with various other cations. At the same structures, 34 r²SCAN levels differed in VASP by 0.03 eV, and 70 formation energies by 0.05 (root mean squares; 2 and 4% of the gap). From each method's conduction edge, 136 levels lay on average 0.53 eV higher in r²SCAN than in the RPA with G₀W₀'s edge, and 0.38 higher in HSE06 (20 and 14% of G₀W₀'s gap). DD-PBE0's and HISS's differed from the RPA's by 2 and 4% of it (root mean squares), though their gaps are 19 and 23% wider. None of those was a one-electron level, or that of a hydroxyl's own search. The following tests are of the same methods in amorphous In–Ga–Zn oxides, and not in this film. At 34 sites r²SCAN's search was repeated with twice the effort and another seed. Of their 60 forms, 49 kept their energy within 0.05 eV. Seven came out lower, by up to 0.4 eV (about 30% of r²SCAN's gap), and four higher, by up to 0.75. Forms in five compositions were relaxed again in cells eight times as large, in r²SCAN at the lower cutoff and with no new search. Some bare vacancies then gave their electrons to the band, and fell by 0.4 to 1.5 eV (30% of r²SCAN's gap or more), so the small cell can hold forms that a film wouldn't. They were all three neutral ones whose filled level lay within 0.3 eV of the conduction edge, three of 13 from there to 0.7, and seven of nine at +1 within 0.6, but none of 13 deeper forms. With electrons kept at the defect, 39 levels moved by 0.05 eV (root mean square; 4% of that gap), and 81 formation energies by 0.06, but 20 others, in which more than five atoms move over 0.5 Å, by 0.18 (15%). Where the ionised vacancy barely stays at its site, how far it settles depends on the search. ", "hops": "A random sample of defects was repeated, across some tens of amorphous oxides of In or Sn with various other cations. At the same structures, 55 r²SCAN barriers differed in VASP by 0.04 eV (root mean square; 5% of their mean). Against the RPA at the same structures, 227 barriers differed by 14% of their mean in r²SCAN, 8% in HSE06, 7% in DD-PBE0 and 18% in HISS (root mean squares). On average r²SCAN's were 7% lower, and HISS's 7% higher. The following tests are of the same methods in amorphous In–Ga–Zn oxides, and not in this film. At 34 sites r²SCAN's search was repeated with twice the effort and another seed. Of their 50 lowest barriers, 37 stayed within 0.05 eV. The rest moved by a median of 24%, and three several-fold, mostly as the defect began in another form. At the full cutoff and with opposite finite differences, 12 hops' r²SCAN prefactors moved by 0.08 of a decade (root mean square; 20%), but the harmonic approximation itself wasn't tested. Converged again in cells eight times as large, in r²SCAN at the lower cutoff, 61 barriers moved by 0.10 eV (root mean square; 12% of their mean), and most where the defect rearranges the film widely. Nine more had saddles whose filled level lay over r²SCAN's conduction edge or within 0.3 eV of it, and at least four of those ionised. Even with their electrons kept at the defect, the nine fell by 25% on average (17% in HSE06 at those structures), and two by over 75%. "}, "lab_check": {"levels": "Nothing that this method gives for defects in this film has been checked against measurements. Against six measured amorphous oxides with Sn or Mg, HSE06's gaps were on average 31% too narrow, and HISS's and DD-PBE0's 12 and 15% off (root mean squares). What follows is of the same method in oxides of In, Ga and Zn alone. We found no measured thermodynamic level or formation energy of this defect in an amorphous film, so those and their trends with composition are unchecked. In crystalline ZnO, each method makes the vacancy deep, with no stable +1 charge, as is observed. Its filled level's depth there was 32% (1.0 eV) less than its absorption peak's energy in HSE06, which misses our bar of 0.8 eV, and 9 to 11% less in DD-PBE0 and HISS. With no bar set, 53 neutral vacancies' filled levels in amorphous InGaZnO₄ were compared with the mean optical depths of states in two sorts of transistor, which were put down to vacancies only by comparison with DFT. On average HSE06's were 17 and 31% too shallow, DD-PBE0's 36 and 13% too deep, and HISS's within 15%. HSE06's gap of amorphous InGaZnO₄ is 21% under measured ones, and DD-PBE0's and HISS's are 8 to 9% over.", "hops": "Nothing that this method gives for defects in this film has been checked against measurements. Against six measured amorphous oxides with Sn or Mg, HSE06's gaps were on average 31% too narrow, and HISS's and DD-PBE0's 12 and 15% off (root mean squares). What follows is of the same method in oxides of In, Ga and Zn alone. We found no measured barrier or rate that is known to be this defect's, so these values are unchecked. Models of films' anneals and transistors' drift that were built on like calculations have missed their tests against measurements."}, "density_g/cm³": 6.67, "sites": "24 in 6 cells, each chosen at random, apart from its cell's others", "of_which_are_in_a_lower_form_of_their_cell,_to_which_the_defect_led,_and_needn't_be_typical": 7, "mean_gap_eV": {"r²SCAN": 1.85, "HSE06": 2.93, "DD-PBE0": 3.68, "HISS": 3.81, "HSE06, relaxed": 3.0}, "sites_that_trap_no_further_electrons_in_r²SCAN,_which_alone_searched_them": 0, "other_sites_by_their_stable_charge_at_the_conduction_edge,_before_any_hop": {"r²SCAN": {"0": 12, "+2": 12}, "HSE06": {"0": 18, "+2": 6}, "DD-PBE0": {"0": 23, "+1": 1}, "HISS": {"0": 22, "+2": 1, "+1": 1}, "HSE06, relaxed": {"0": 15, "+2": 5}}, "sites_whose_lowest_way_out_found_in_r²SCAN_is_to_ionise,_by_charge": {"0": 16}, "the level (+2/0) from the conduction edge, in eV": {"sites": 20, "mean": {"r²SCAN": -0.01, "HSE06": -0.23, "DD-PBE0": -0.57, "HISS": -0.54, "HSE06, relaxed": -0.26}, "standard_deviation": {"r²SCAN": 0.36, "HSE06": 0.38, "DD-PBE0": 0.38, "HISS": 0.39, "HSE06, relaxed": 0.38}, "least": {"r²SCAN": -0.86, "HSE06": -1.11, "DD-PBE0": -1.46, "HISS": -1.47, "HSE06, relaxed": -1.12}, "most": {"r²SCAN": 0.55, "HSE06": 0.32, "DD-PBE0": -0.02, "HISS": -0.05, "HSE06, relaxed": 0.33}, "HSE06's_mean_by_the_metals": {"In2W": "-0.19 at 4 sites", "In2Zn2": "-0.33 at 4 sites", "In3Zn": "-0.28 at 3 sites"}, "note": "At 1 of the film's sites the form at charge 0 lies over 1 eV above another trap that its search found, and such sites raise the mean. At 1 of those 20 sites it rests on a form that is shallow in r²SCAN, with a filled level over the conduction edge or within 0.3 eV of it, and half or more of such forms ionised in a larger cell of an In–Ga–Zn oxide."}, "the level (+2/0) from the conduction edge once each charge has made the most downhill of its lowest few hops, if any, in eV": {"sites": 21, "mean": {"r²SCAN": 0.04, "HSE06": -0.18, "DD-PBE0": -0.52, "HISS": -0.47, "HSE06, relaxed": -0.2}, "standard_deviation": {"r²SCAN": 0.3, "HSE06": 0.31, "DD-PBE0": 0.31, "HISS": 0.32, "HSE06, relaxed": 0.32}, "least": {"r²SCAN": -0.56, "HSE06": -0.88, "DD-PBE0": -1.22, "HISS": -1.26, "HSE06, relaxed": -0.92}, "most": {"r²SCAN": 0.53, "HSE06": 0.35, "DD-PBE0": 0.01, "HISS": 0.08, "HSE06, relaxed": 0.33}, "HSE06's_mean_by_the_metals": {"In2W": "-0.32 at 4 sites", "In2Zn2": "-0.24 at 4 sites", "In3Zn": "-0.09 at 3 sites"}, "note": "At 1 of the film's sites the form at charge 0 lies over 1 eV above another trap that its search found, and such sites raise the mean. At 1 of those 21 sites it rests on a form that is shallow in r²SCAN, with a filled level over the conduction edge or within 0.3 eV of it, and half or more of such forms ionised in a larger cell of an In–Ga–Zn oxide."}, "the level (+2/0) from the conduction edge with both charges at the chosen site, before any settling elsewhere, in eV": {"sites": 14, "mean": {"r²SCAN": -0.22, "HSE06": -0.45, "DD-PBE0": -0.8, "HISS": -0.77, "HSE06, relaxed": -0.48}, "standard_deviation": {"r²SCAN": 0.32, "HSE06": 0.34, "DD-PBE0": 0.34, "HISS": 0.39, "HSE06, relaxed": 0.34}, "least": {"r²SCAN": -0.86, "HSE06": -1.11, "DD-PBE0": -1.46, "HISS": -1.47, "HSE06, relaxed": -1.12}, "most": {"r²SCAN": 0.13, "HSE06": -0.08, "DD-PBE0": -0.42, "HISS": -0.25, "HSE06, relaxed": -0.1}, "HSE06's_mean_by_the_metals": {"In2Zn2": "-0.33 at 4 sites", "In3Zn": "-0.28 at 3 sites"}, "note": "At 1 of the film's sites the form at charge 0 lies over 1 eV above another trap that its search found, and such sites raise the mean."}, "the formation energy at charge +2, in eV": {"sites": 23, "mean": {"r²SCAN": 3.57, "HSE06": 3.77, "DD-PBE0": 4.47, "HISS": 4.75, "HSE06, relaxed": 3.82}, "standard_deviation": {"r²SCAN": 0.49, "HSE06": 0.51, "DD-PBE0": 0.51, "HISS": 0.57, "HSE06, relaxed": 0.52}, "least": {"r²SCAN": 2.91, "HSE06": 3.08, "DD-PBE0": 3.78, "HISS": 3.92, "HSE06, relaxed": 3.09}, "most": {"r²SCAN": 4.78, "HSE06": 4.99, "DD-PBE0": 5.7, "HISS": 6.08, "HSE06, relaxed": 5.01}, "HSE06's_mean_by_the_metals": {"In2Zn": "3.87 at 3 sites", "In2Zn2": "3.80 at 5 sites", "In3Zn": "3.63 at 5 sites", "InWZn": "3.56 at 4 sites"}}, "the formation energy at charge 0, in eV": {"sites": 21, "mean": {"r²SCAN": 3.61, "HSE06": 3.36, "DD-PBE0": 3.38, "HISS": 3.73, "HSE06, relaxed": 3.36}, "standard_deviation": {"r²SCAN": 0.46, "HSE06": 0.46, "DD-PBE0": 0.46, "HISS": 0.46, "HSE06, relaxed": 0.46}, "least": {"r²SCAN": 2.86, "HSE06": 2.61, "DD-PBE0": 2.64, "HISS": 2.84, "HSE06, relaxed": 2.59}, "most": {"r²SCAN": 4.55, "HSE06": 4.25, "DD-PBE0": 4.26, "HISS": 4.45, "HSE06, relaxed": 4.24}, "HSE06's_mean_by_the_metals": {"In2W": "3.69 at 3 sites", "In2Zn": "2.94 at 3 sites", "In2Zn2": "3.32 at 5 sites", "In3Zn": "3.21 at 3 sites"}, "note": "At 1 of the film's sites the form at charge 0 lies over 1 eV above another trap that its search found, and such sites raise the mean. At 1 of those 21 sites it rests on a form that is shallow in r²SCAN, with a filled level over the conduction edge or within 0.3 eV of it, and half or more of such forms ionised in a larger cell of an In–Ga–Zn oxide."}, "the trapped electrons' Kohn–Sham level, where it's the highest filled one, at charge 0, from the conduction edge, in eV": {"sites": 20, "mean": {"r²SCAN": -1.11, "HSE06": -1.69, "DD-PBE0": -2.4, "HISS": -2.18, "HSE06, relaxed": -1.77}, "standard_deviation": {"r²SCAN": 0.45, "HSE06": 0.52, "DD-PBE0": 0.54, "HISS": 0.6, "HSE06, relaxed": 0.46}, "least": {"r²SCAN": -1.68, "HSE06": -2.36, "DD-PBE0": -3.08, "HISS": -2.94, "HSE06, relaxed": -2.42}, "most": {"r²SCAN": -0.05, "HSE06": -0.39, "DD-PBE0": -1.04, "HISS": -0.6, "HSE06, relaxed": -0.78}, "HSE06's_mean_by_the_metals": {"In2W": "-1.44 at 3 sites", "In2Zn": "-1.96 at 3 sites", "In2Zn2": "-1.97 at 5 sites", "In3Zn": "-1.25 at 3 sites"}, "note": "It leaves out any site whose level is buried in the valence band in one of these methods, and so may be too shallow. At 1 of those 20 sites it rests on a form that is shallow in r²SCAN, with a filled level over the conduction edge or within 0.3 eV of it, and half or more of such forms ionised in a larger cell of an In–Ga–Zn oxide."}, "the barrier of the lowest hop found at charge +2 (the vacancy moves), in eV": {"sites": 18, "mean": {"r²SCAN": 0.61, "HSE06": 0.65, "DD-PBE0": 0.66, "HISS": 0.75, "HSE06, relaxed": 0.65}, "standard_deviation": {"r²SCAN": 0.28, "HSE06": 0.3, "DD-PBE0": 0.3, "HISS": 0.32, "HSE06, relaxed": 0.29}, "least": {"r²SCAN": 0.25, "HSE06": 0.2, "DD-PBE0": 0.2, "HISS": 0.16, "HSE06, relaxed": 0.21}, "most": {"r²SCAN": 1.13, "HSE06": 1.11, "DD-PBE0": 1.11, "HISS": 1.26, "HSE06, relaxed": 1.08}, "HSE06's_mean_by_the_metals": {"In2Zn": "0.74 at 3 sites", "In2Zn2": "0.96 at 3 sites", "In3Zn": "0.55 at 3 sites", "InWZn": "0.65 at 4 sites"}}, "log10 of the rate per second of the lowest hop found at charge +2 (the vacancy moves), at 100 °C": {"sites": 19, "mean": {"r²SCAN": 5.5, "HSE06": 5.0, "DD-PBE0": 5.0, "HISS": 3.8, "HSE06, relaxed": 5.0}, "standard_deviation": {"r²SCAN": 3.8, "HSE06": 4.0, "DD-PBE0": 4.0, "HISS": 4.3, "HSE06, relaxed": 3.9}}, "log10 of the rate per second of the lowest hop found at charge +2 (the vacancy moves), at 250 °C": {"sites": 19, "mean": {"r²SCAN": 7.8, "HSE06": 7.4, "DD-PBE0": 7.4, "HISS": 6.5, "HSE06, relaxed": 7.4}, "standard_deviation": {"r²SCAN": 2.7, "HSE06": 2.8, "DD-PBE0": 2.8, "HISS": 3.0, "HSE06, relaxed": 2.8}}, "log10 of the rate per second of the lowest hop found at charge +2 (the vacancy moves), at 400 °C": {"sites": 19, "mean": {"r²SCAN": 9.0, "HSE06": 8.7, "DD-PBE0": 8.7, "HISS": 8.1, "HSE06, relaxed": 8.7}, "standard_deviation": {"r²SCAN": 2.1, "HSE06": 2.2, "DD-PBE0": 2.2, "HISS": 2.4, "HSE06, relaxed": 2.2}}, "the barrier of the lowest hop found at charge 0 (the vacancy moves), in eV": {"sites": 19, "mean": {"DD-PBE0": 1.18, "HISS": 1.41}, "standard_deviation": {"DD-PBE0": 0.67, "HISS": 0.82}, "least": {"DD-PBE0": 0.12, "HISS": 0.0}, "most": {"DD-PBE0": 2.81, "HISS": 3.2}, "note": "In r²SCAN the defect would probably ionise first at 11 of them, and the hop is shallow at 8 of them, where a larger cell would probably lower its barrier."}, "log10 of the rate per second of the lowest hop found at charge 0 (the vacancy moves), at 100 °C": {"sites": 18, "mean": {"DD-PBE0": -2.9, "HISS": -6.3}, "standard_deviation": {"DD-PBE0": 8.3, "HISS": 10.0}, "note": "At 1 of the 24 sites the hop is too fast for the theory in some method, and the mean takes its formula's rate all the same, up to kT/h."}, "log10 of the rate per second of the lowest hop found at charge 0 (the vacancy moves), at 250 °C": {"sites": 18, "mean": {"DD-PBE0": 1.7, "HISS": -0.7}, "standard_deviation": {"DD-PBE0": 5.8, "HISS": 7.0}, "note": "At 1 of the 24 sites the hop is too fast for the theory in some method, and the mean takes its formula's rate all the same, up to kT/h."}, "log10 of the rate per second of the lowest hop found at charge 0 (the vacancy moves), at 400 °C": {"sites": 18, "mean": {"DD-PBE0": 4.3, "HISS": 2.5}, "standard_deviation": {"DD-PBE0": 4.4, "HISS": 5.3}, "note": "At 1 of the 24 sites the hop is too fast for the theory in some method, and the mean takes its formula's rate all the same, up to kT/h."}}